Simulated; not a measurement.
{"formula": "SrEuI4", "space_group": "P2/m", "property": "Bader charges", "method": {"name": "r²SCAN+rVV10, with Bader's analysis of the density", "program": "our DFT code", "known_error": "In our tests on over 100 crystals, our DFT code's and VASP's mean charges of an element differed by 0.01 e in the median, and by about 0.3 e at most, in perchlorates, where our DFT code's match a calculation with all the electrons."}, "notes": ["A Bader charge is not an oxidation state: in a salt it's usually smaller, and in an alloy it also counts how the atoms share the space.", "Our own script averages the atoms' charges, and gives any maximum of the density on a bond between two like atoms of a non-metal or metalloid to those atoms.", "The values leave out spin–orbit coupling.", "The remaining notes are on the crystal's structure and ground state.", "r²SCAN can make the volume of a compound of divalent Eu 5% too small.", "r²SCAN puts europium's filled 4f states too high, so the real gap may be much wider than r²SCAN's.", "With spin–orbit coupling a gap in r²SCAN+rVV10 is usually too narrow, so it needn't be nearer the real one than the gap without.", "r²SCAN+rVV10 can choose the wrong magnetic order, or give one to a crystal that really has none."], "caution": "The crystal's structure or ground state is in some doubt; see the notes after the results.", "values": {"mean_charges_e": {"Sr": 1.54, "Eu": 1.47, "I": -0.75}, "mean_basin_volumes_Å3": {"Sr": 20.4, "Eu": 22.3, "I": 55.0}}, "structure": {"cell": {"a": 7.477, "b": 4.708, "c": 8.162, "beta": 111.32}, "sites": [["Sr", "1a", 0, 0, 0], ["Eu", "1f", 0, 0.5, 0.5], ["I", "2m", 0.2582, 0, 0.7497], ["I", "2n", 0.2592, 0.5, 0.2561]], "relaxed_in": "r²SCAN+rVV10", "starting_structure": "a calculated one from the Alexandria database"}, "ground_state": {"method": "r²SCAN+rVV10", "program": "our DFT code", "energy_above_hull_meV_per_atom": 14, "magnetic_order": "ferromagnetic", "kind_of_order_is_decided_in_this_method": false}, "notes_on_the_results": {"notes": ["The remaining notes are on the crystal's structure and ground state.", "The magnetic order is undecided, since the lowest states are too close to rank with confidence.", "The gap depends on the order: in r²SCAN+rVV10 and on the same k-points, another state, with opposed spins and no net moment, has a gap that is 0.10 eV wider."]}, "run_times": {"this_property": ["Our DFT code, r²SCAN+rVV10 single point with Bader charges (6 atoms, 160 k-points, spin-polarised): 35 s on 16 vCPUs (AMD EPYC)."]}}